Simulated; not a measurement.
{"film": "amorphous InGaZnO₄", "defect": "an oxygen vacancy", "method": "Plane-wave PAW DFT in VASP 6.6.1, with the potentials In_d, Ga_d_GW, Zn, O and H, at 450 eV, in a periodic amorphous cell of about 72 metal atoms, made self-consistent at the one k-point (¼, ¼, ¼). Each run begins with a rough one in PBEsol, which in a charged cell gives a BRMIX warning, as it starts from neutral atoms. Every run is a single point at a structure that r²SCAN relaxed in our DFT code, in a cell that a learned potential had quenched. A defect's structure is a minimum from a search about one site. It needn't be the lowest there, nor its charge the stable one. The cell has one defect for about 100 O, and a uniform background cancels any charge. Its O are matched to the perfect film's by the least movement, which also names any vacant site, and a distance from the defect is from the nearest of that site and its H. r²SCAN and LAK are meta-GGAs, and HSE06 is a screened hybrid. A shift is a core electron's binding energy, as XPS sees it, less its element's mean in the perfect cell. An initial-state shift has no hole, and is that of the depth of r²SCAN's 1s level, for the metals too. A shift with the hole comes from the cost in total energy of taking an electron from one atom's O 1s, In 3d, Ga 2p or Zn 2p shell and out of the cell, while the valence electrons relax, without spin, and the atoms and the other core electrons are held. That cost less the 1s level's depth is set against its mean over eight O, or two atoms of that metal, drawn at random from the perfect cell, and the difference is added to the initial-state shift. A defect's cell is aligned with the perfect one on the levels of the half of the atoms that lie furthest from the defect. The atoms described are any hydroxyl's O, the nearest metal to any H on metal and, where electrons are trapped, the nearby metal or pair of metals whose spheres gain most s electrons in r²SCAN. Beside an H, those must also match the metals that hold the electrons in our DFT code. If that leaves no O or no metal, the most changed one is added, which is that within 4 Å whose 1s level the defect moves most, up or down. In, Ga and Zn count as bonded to O within 2.65, 2.35 and 2.5 Å, and to H within 2.45, 2.2 and 2.25, and H to O within 1.3.", "film's_making": "The film is modelled by 8 cubic, periodic and stoichiometric cells of 168 atoms, with no surface and no hydrogen of their own. A learned potential cooled each from a melt, at 10 K/ps from 1,900 to 700 K, at no pressure. r²SCAN relaxed the cells to zero pressure, though a cube keeps a shear stress of about 1 GPa, and aged them: it put a vacancy (neutral, and +2) or a proton at each O, or a hydride beside each metal atom, relaxed, undid that and relaxed again, and kept any form that was over 0.04 eV lower with no O–O or metal–metal bond. A wider search can still find lower ones. A sputtered or ALD film isn't made so, and its structure may differ.", "known_errors": "An initial-state shift can have the wrong sign beside a defect: in our first 450 or so defects, r²SCAN's hole added 0.4 to 1.0 eV at a hydroxyl, and took 0.3 to 1.0 eV from a metal with trapped electrons, 0.2 ± 0.1 from a hydride's metal and 0.1 ± 0.2 from an O beside a vacancy. Beside a charged defect that was alone, with no free carriers, the shifts would be roughly 0.2 eV higher for each positive charge and lower for each negative one, which can be 100% of them, and that isn't added. The few drawn atoms leave the zero of the shifts with a hole unsure by about 0.04 eV, or 8% of a shift of 0.5 eV. In five defects' cells, a cutoff of 600 eV or four k-points moved r²SCAN's shifts by at most 0.01 eV, or 2% of their mean size. Between gases, such shifts were within about 5% of those of PySCF with all electrons, though each metal had only two or three gases. No larger cell was tried, and no second code has repeated a film.", "lab_check": "Against hydroxyls' measured O 1s shifts in eight crystalline hydroxides and oxyhydroxides, r²SCAN's were 14% (0.16 eV) off on average, mostly too small, which passes our bar of 25%. LAK's and HSE06's were 12% off. In amorphous InGaZnO₄, ZnGa₂O₄ and ZnAl₂O₄, seven separations of O 1s from a metal's line, less the same in that metal's own oxide, were 92% (0.23 eV) off in r²SCAN, which misses that bar, though the sources themselves scatter by 0.1 to 0.3 eV. The shifts of metal–metal bonds in GaSe and InSe had the right sign and were 33% too small, but are too few for a test. No shift at a vacancy or a hydride was checked.", "series": "XPS shifts: oxygen vacancies in amorphous InGaZnO₄", "cell": {"name": "cell 4, site 162", "atoms_with_no_defect": "In24 Ga24 Zn24 O96", "side_Å": 12.96, "film's_density_g/cm³": 5.84}, "charge": "0", "metals_about_the_vacant_site_in_the_perfect_film": "InGaZn", "atoms_within_4_Å_of_the_defect_or_described_below,_by_their_numbers_in_this_cell,_xyz_in_Å": "the vacant site: 0.00 0.00 0.00; Zn 56: -0.18 -1.64 0.35; Ga 26: -1.21 -0.14 -1.25; O 78: 1.38 -1.29 1.50; O 95: 1.97 1.11 -1.08; In 6: -0.16 1.40 2.12; Ga 27: 0.60 2.31 -1.15; O 112: -0.78 1.51 -2.06; In 12: 2.78 0.05 0.72; O 148: -2.06 -1.61 1.33; O 128: 1.08 -1.89 -2.00; O 159: 0.28 2.90 0.60; Ga 28: 2.13 -0.40 -2.14; O 79: -3.06 0.05 -0.68; O 157: -2.25 1.41 1.80; O 74: 2.03 1.54 2.01; O 86: -1.65 -1.33 -2.67; O 119: -0.39 -0.23 3.45; Ga 41: -3.27 -0.10 1.29; O 98: -0.88 -3.45 -0.26; O 101: 3.45 -1.00 -0.94; Ga 46: 1.21 -1.38 3.32", "about_this_form": ["In r²SCAN this form's highest filled level lies 0.3 to 0.7 eV under the conduction edge. ", "The film doesn't go back once this defect is undone, so its changes include a lasting rearrangement."], "atoms": [{"line": "O 1s of atom 78", "is": "the most changed O within 4 Å", "neighbours_(and_how_many_O_each_metal_has)": "Ga at 1.82 Å (4 O), Zn at 1.97 Å (3 O), In at 2.09 Å (5 O)", "from_the_defect_Å": 2.41, "in_the_perfect_film": "Ga at 1.85 Å (4 O), Zn at 2.05 Å (5 O), In at 2.16 Å (5 O), Zn at 2.23 Å (4 O)", "moved_from_there_Å": 0.65, "initial-state_shift_in_r²SCAN_eV": 0.13, "of_which_the_change_from_the_perfect_film_eV": -0.62, "shift_with_the_hole_eV": {"r²SCAN": 0.06, "LAK": 0.06, "HSE06": 0.02}}, {"line": "Ga 2p of atom 26", "is": "a metal with a share of the trapped electrons", "neighbours": "O at 1.89, 1.90 and 1.95 Å; nearest metal Zn at 2.42 Å", "from_the_defect_Å": 1.75, "in_the_perfect_film": "O at 1.81, 1.85, 1.86 and 1.87 Å; nearest metal Zn at 2.71 Å", "moved_from_there_Å": 0.24, "s_electrons_gained_in_r²SCAN": 0.13, "initial-state_shift_in_r²SCAN_eV": -0.26, "of_which_the_change_from_the_perfect_film_eV": -0.09, "shift_with_the_hole_eV": {"r²SCAN": -0.9, "LAK": -0.96, "HSE06": -1.0}}, {"line": "Zn 2p of atom 56", "is": "a metal with a share of the trapped electrons", "neighbours": "O at 1.97, 2.04 and 2.12 Å; nearest metal Ga at 2.42 Å", "from_the_defect_Å": 1.68, "in_the_perfect_film": "O at 1.97, 1.98, 2.05, 2.25 and 2.29 Å; nearest metal Ga at 2.92 Å", "moved_from_there_Å": 0.39, "s_electrons_gained_in_r²SCAN": 0.08, "initial-state_shift_in_r²SCAN_eV": 0.41, "of_which_the_change_from_the_perfect_film_eV": 0.29, "shift_with_the_hole_eV": {"r²SCAN": -0.27, "LAK": -0.31, "HSE06": -0.38}}], "other_atoms_within_4_Å": {"columns": "the atom (and its neighbours), its distance from the defect in Å, its initial-state shift in r²SCAN, and the change in that from the perfect film, in eV", "rows": ["O 95 (InGa2, was Ga2Zn) 2.51 0.60 0.32", "In 6 (5 O, was 6 O) 2.54 0.51 0.47", "Ga 27 (4 O) 2.65 0.18 0.10", "O 112 (InGa2) 2.67 0.29 0.49", "In 12 (5 O) 2.87 0.53 -0.19", "O 148 (InGa2Zn) 2.93 -0.10 0.10", "O 128 (InGa2, was InGa2Zn) 2.96 -0.07 -0.29", "O 159 (InGa2Zn) 2.98 0.25 0.29", "Ga 28 (4 O) 3.05 0.33 0.24", "O 79 (InGa2Zn) 3.14 -0.28 -0.22", "O 157 (In2Ga) 3.21 0.03 0.10", "O 74 (In2Zn2) 3.25 0.48 -0.02", "O 86 (InGaZn) 3.41 -0.60 -0.32", "O 119 (In3Ga) 3.48 0.23 0.04", "Ga 41 (5 O) 3.51 -0.10 -0.02", "O 98 (In2GaZn) 3.57 -0.18 -0.23", "O 101 (InGaZn) 3.71 0.27 -0.02", "Ga 46 (4 O) 3.79 -0.14 -0.20"]}, "initial-state_shifts_in_r²SCAN_of_the_cell's_95_O": {"mean_change_from_the_perfect_film_of_the_13_within_4_Å_eV": -0.03, "greatest_eV": {"here": 1.06, "at_the_same_sites_in_the_perfect_film": 1.13}, "number_over_+0.8_eV": {"here": 4, "at_the_same_sites_in_the_perfect_film": 1}}, "mean_seconds_for_one_hole_on_16_vCPUs,_with_the_last_two_starting_from_r²SCAN's_orbitals": {"the start in PBEsol": 296, "r²SCAN": 520, "LAK": 549, "HSE06": 2822}, "run_times": ["r²SCAN ground state, with core levels and field gradients, in VASP, 2 runs (167 to 168 atoms): 544 to 1,881 s each on 16 vCPUs (AMD EPYC, Intel Xeon).", "single points with a core hole in r²SCAN, then LAK, then HSE06, in VASP, 3 runs (167 atoms): 3,760 to 5,034 s each on 16 vCPUs (AMD EPYC, Intel Xeon).", "LAK ground state, with core levels and field gradients, in VASP (167 atoms): 727 s on 16 vCPUs (Intel Xeon).", "HSE06 ground state, with core levels and field gradients, in VASP (167 atoms): 3,942 s on 16 vCPUs (AMD EPYC)."]}